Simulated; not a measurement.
{"formula": "Ca3(BO3)2", "space_group": "R-3c", "property": "point defect", "of": {"defect": "Pr on Ca's site"}, "method": {"name": "HSE06 supercell at one k-point, with the atoms held where r²SCAN left them after a search in PBEsol, and corrected for its size, with the 4f electrons of Pr held in the core, as many as Pr³⁺ has", "program": "VASP 6.6.1, with our DFT code for the band gap and the permittivities, and pydefect 0.10.1 for the correction", "known_error": "This sort of defect wasn't checked systematically, but donors' levels deeper than 0.1 eV were 0.3 eV from measured ones on average, and anion vacancies' 0.5 eV; any level at which the 4f shell of Pr gains or loses an electron is missing, and so is any charge that needs one."}, "notes": ["Charges from +1 to −3 were calculated, in a supercell of 88 atoms whose images lie 10.7 Å apart. There, at one mean-value k-point, away from Γ, VASP relaxed 19 defect structures with PBEsol, and then, with r²SCAN, the best at each charge that the defect held. A relaxation stops, often at its first step in the second functional, once it is predicted to gain under 4 meV more in the first or 8 meV in the second, and that gain is counted. One that runs out of steps may have up to 50 meV left. The size correction (after Kumagai and Oba) uses a static permittivity of 9.1 to 12.4 by axis.", "VASP then ran HSE06 on six of the defect's structures and on the perfect cell, with the atoms held. Those are the states that were stable in r²SCAN or might become so, and the hybrid hasn't tested any other charge. The valence-band top is the perfect cell's highest level, moved by r²SCAN's step from its k-point to the true top, and the gap of 6.8 eV is HSE06's by our DFT code.", "The 4f electrons of Pr are held in the core, so any band edge, level or trapping that they would bring is left out.", "This Pr has its usual valence at a charge of +1, so at −1 and −3 the last electrons may be trapped on the host's atoms beside it. Only the nearest neighbours are listed, so longer bonds may be left out.", "The remaining notes are on the crystal's structure and ground state.", "The gap in r²SCAN is typically 20 to 30% too narrow, by our tests."], "caution": "Some of these results are doubtful; see the notes after them.", "structure": {"cell": {"a": 8.624, "c": 11.773}, "sites": [["Ca", "18e", 0.3586, 0, 0.25], ["B", "12c", 0, 0, 0.1174], ["O", "36f", 0.0129, 0.1663, 0.385]], "relaxed_in": "r²SCAN", "starting_structure": "a measured one from the Crystallography Open Database"}, "values": {"host_band_gap_eV": 6.75, "stable_charges": null, "transition_levels": [{"charges": "+1/-1", "above_valence_band_eV": 5.49, "below_conduction_band_eV": 1.26}, {"charges": "-1/-3", "above_valence_band_eV": null, "below_conduction_band_eV": null}]}, "ground_state": {"method": "r²SCAN", "program": "our DFT code", "energy_above_hull_meV_per_atom": 0, "magnetic_order": "none"}, "notes_on_the_results": {"notes": ["The study in r²SCAN has these doubts. At a charge of 0 the electron settles deeply on Pr, whose empty d levels r²SCAN may put far too low, so that charge's energy and levels aren't settled. At a charge of −3, but for the move of the conduction-band bottom to HSE06's, electrons are bound hardly more deeply than in the perfect crystal, if at all, and may lie on the host. So that charge isn't counted. Whether a charge more negative than −1 is stable isn't known, since that turns on an energy that this method can't give. The hybrid ran only on its structures, so a level beside a charge of −3 isn't settled here either.", "As the Fermi level rises through the gap, the defect's charge seems to go from +1 to −1, then −3. (+1/−1) lies 5.49 eV above the valence-band top and 1.26 eV below the conduction-band bottom. It takes more than one electron at once (negative U), and there the charge 0 lies 0.53 eV higher. (−1/−3) isn't settled, and came out 6.09 eV above the valence-band top and 0.66 eV below the conduction-band bottom. It takes more than one electron at once (negative U), and there the charge −2 lies 0.56 eV higher.", "Counting from the valence-band top, the study from r²SCAN's energies, in the same gap, has (+1/0) at 5.42 eV; (0/−1) at 5.42 eV; (−1/−3) at 6.00 eV. That study's energy at a charge of 0 isn't plain r²SCAN's, whose self-interaction tends to spread a carrier. The trapped electron's energy is taken from its orbital, as calculated in the same structure without that carrier. Not all of that study's levels are settled.", "At a charge of +1, it has 8 O at 2.38 to 2.59 Å and 2 B at 2.85 Å, where Ca had 8 O at 2.34 to 2.72 Å and 2 B at 2.80 Å. At a charge of −1, it has 8 O at 2.33 to 2.62 Å and 2 B at 2.90 to 2.93 Å, where Ca had 8 O at 2.34 to 2.72 Å and 2 B at 2.80 Å. At a charge of −3, it has 8 O at 2.39 to 2.63 Å and 2 B at 2.97 Å, where Ca had 8 O at 2.34 to 2.72 Å and 2 B at 2.80 Å.", "With self-interaction taken out, the study in r²SCAN traps an electron 1.34 eV from the conduction-band bottom, at a charge of 0. Methods can differ by half an eV or more on such a carrier, even on one structure.", "HSE06 often makes so wide a gap too narrow, by a few tenths of an eV or, in the widest, by over 2 eV, so levels may lie further from one edge or both than is given, and one just inside the true gap may be missed.", "The remaining notes are on the crystal's structure and ground state.", "Learned potentials relaxed some other structures of this formula and put them higher, and DFT didn't calculate them, so one may still be lower."]}, "run_times": {"this_property": ["Our DFT code, r²SCAN single point (22 atoms, 50 k-points): 4 s on 4 vCPUs (AMD EPYC 9R45).", "Our DFT code, HSE06 single point with band energies (22 atoms, 3×3×3 k-mesh, bands at 1 k-point): 49 s on 16 vCPUs (AMD EPYC).", "Our DFT code, r²SCAN single point with band energies (22 atoms, 108 k-points, bands at 4 k-points): 10 s on 4 vCPUs (AMD EPYC).", "Our DFT code, r²SCAN DFPT Γ-point phonons, permittivity and Born charges with their ground state (22 atoms, 50 k-points, further k-points of its own for the field's response): 35 s on 16 vCPUs (AMD EPYC).", "pydefect, finite-size charge corrections, 32 runs: 2 to 3 s each on 4 vCPUs, summing to 71 s.", "Its runs, timed or not, include those on the perfect crystal, and the semilocal search for the defect's structures."]}}